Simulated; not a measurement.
{"formula": "OsGe2", "space_group": "C2/m", "property": "relaxed structure and ground state", "method": {"name": "PBE+D3", "program": "dft", "in_general": "The crystal is relaxed with density functional theory in a plane-wave PAW code, using PBE+D3, with spin. That is PBE, a GGA functional, with the D3(BJ) correction for dispersion forces. DFT starts from a learned potential's guess (PET-MAD or PET-OMat) where that lies near the starting structure, and from the starting structure too where the guess goes far. A few collinear magnetic orders are tried wherever a moment survives, and the relaxation keeps the starting symmetry unless such an order lowers it. All this is at 0 K, for perfectly ordered crystals, without zero-point energy, spin–orbit coupling or a Hubbard U."}, "structure": {"cell": {"a": 9.02, "b": 3.094, "c": 7.686, "beta": 119.16}, "sites": [["Os", "4i", 0.1539, 0, 0.2003], ["Ge", "4i", 0.1432, 0, 0.5315], ["Ge", "4i", 0.3986, 0, 0.1123]], "relaxed_in": "PBE+D3", "starting_structure": "a calculated one from the Materials Project", "before_relaxation": {"space_group": "C2/m", "cell": {"a": 9.001, "b": 3.114, "c": 7.716, "beta": 119.21}, "sites": [["Os", "4i", 0.1547, 0, 0.2014], ["Ge", "4i", 0.1439, 0, 0.532], ["Ge", "4i", 0.3987, 0, 0.1086]]}}, "values": {"volume_Å3_per_atom": 15.61, "density_g_per_cm3": 11.9, "formation_energy_eV_per_atom": -0.133, "band_gap_eV": 0.0, "magnetic_order": "none"}, "notes_on_the_results": {"notes": ["Relaxed OsGe₂: space group C2/m, 6 atoms in the primitive cell, 15.61 Å³ per atom, 11.90 g/cm³", "Neighbours: Os has 8 Ge at 2.51 to 2.70 Å and 3 Os (1 at 2.98 and 2 at 3.09 Å). Ge1 has 3 Ge (1 at 2.39 and 2 at 2.69 Å) and 3 Os (2 at 2.51 and 1 at 2.59 Å). Ge2 has 5 Os (2 at 2.58, 1 at 2.60 and 2 at 2.70 Å) and 2 Ge at 2.84 Å.", "Formation energy: −0.133 eV per atom, from hcp Os (space group P6_3/mmc) and Ge (space group Fd-3m).", "Magnetism: no moments. No lower state came from starting with parallel spins.", "Band gap (PBE+D3): none, as the valence and conduction bands overlap, by at least 0.18 eV. The density of states at the Fermi level, averaged over about 0.1 eV, is 0.13 per eV per atom."]}, "run_times": {"this_calculation": ["PBE+D3 single point, 5 runs (6 atoms): from 5 s (108 k-points, spin-polarised) to 11 s (1,080 k-points) on 4 vCPUs (AMD EPYC), summing to 36 s.", "PBE+D3 relaxation (6 atoms, 450 k-points, 6 steps): 13 s on 4 vCPUs (AMD EPYC).", "PBE+D3 single point with band energies, 2 runs (6 atoms, 525 k-points): 13 s (bands at 637 k-points) and 13 s (bands at 2,242 k-points) on 16 vCPUs (AMD EPYC).", "PBE+D3 single point with band energies, 2 runs (6 atoms, 525 k-points): 6 s (bands at 15 k-points) and 7 s (bands at 23 k-points) on 4 vCPUs (AMD EPYC).", "s-dftd3, D3 dispersion energies at several volumes (6 atoms): 1 s on 4 vCPUs (Intel Xeon).", "Together these used 11 vCPU-minutes."]}}